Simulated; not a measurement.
{"formula": "TbAl2", "space_group": "Fd-3m", "property": "surface energy and work function", "of": {"face": "(1 1 0)", "terminations": ["TbAl, with Al at 1.39 Å beneath it as cut", "Al, with TbAl at 1.39 Å beneath it as cut"]}, "method": {"name": "r²SCAN on a slab", "program": "our DFT code", "known_error": "In our r²SCAN tests, work functions were 0.2 eV too low on average and up to 0.7 (37 faces of 16 crystals), and five elements' mean surface energies within 21% of measurement; compounds' are untested."}, "notes": ["The surface stress is rough: in our test on one face of a metal, it went from 0.8 to 1.9 N/m with the mesh and the thickness.", "The cut breaks 32.1 Tb–Al (3.26 Å), 13.8 Al–Al (2.78 Å) and 4.6 Tb–Tb (3.40 Å) bonds per nm², for the two new faces together.", "The slab's two sides differ, so its energy and stress are their means, and any pair of numbers is in the order of the terminations.", "The slab is bare and stoichiometric. A learned potential (PET-OMat) chose its cut and starting positions, from which r²SCAN relaxed it, with its middle held. A reconstruction may have been missed, and no other thickness was tried.", "The remaining notes are on the crystal's structure and ground state.", "Tb is calculated as trivalent, with its 4f electrons held in the core, so their moment and levels are left out. Its PAW file is pslibrary's, regenerated with an added f projector that was set by agreement with VASP."], "values": {"mean_surface_energy_J_per_m2": 1.51, "work_function_eV": [3.29, 4.36], "mean_tensile_surface_stress_averaged_over_directions_N_per_m": 1.0, "outer_atoms_move_out_from_slab_middle_A": [{"Tb": -0.12, "Al": -0.07}, {"Al": -0.15}]}, "structure": {"origin_choice": 2, "cell": {"a": 7.854}, "sites": [["Tb", "8a", 0.125, 0.125, 0.125], ["Al", "16d", 0.5, 0.5, 0.5]], "relaxed_in": "r²SCAN", "starting_structure": "a calculated one from the Materials Project", "slab": {"atoms": 30, "thickness_A": 13.9, "surface_cell": {"a": 5.55, "b": 7.85, "gamma": 90.0}}}, "ground_state": {"method": "r²SCAN", "program": "our DFT code", "energy_above_hull_meV_per_atom": 0, "magnetic_order_without_4f_moments": "none"}, "notes_on_the_results": {"notes": ["Another cut of this face gives 1.44 J/m².", "The remaining notes are on the crystal's structure and ground state.", "An estimate puts this formula's other structure higher. It rests on a stored DFT result in VASP's r²SCAN+rVV10, shifted by a fit to the scale of our DFT code's r²SCAN. Only the shift depends on a structure that a learned potential relaxed."]}, "run_times": {"this_property": ["The learned potential PET-OMat, first guess at the structure, which DFT may not use (6 atoms): 6 s on 4 vCPUs (AMD EPYC).", "The learned potential PET-OMat, screening and relaxations of candidate slabs, 3 runs (at most 112 atoms): from 30 s (1 face) to 2.0 min (7 faces) on 16 vCPUs (AMD EPYC), summing to 3.1 min.", "Our DFT code, r²SCAN relaxation in a fixed cell, 7 runs (cell with vacuum): from 12 s (18 atoms, 49 k-points, 4 steps) to 87 s (30 atoms, 35 k-points, 5 steps) on 16 vCPUs (Intel Xeon), summing to 6.6 min.", "Our DFT code, r²SCAN single point, 10 runs: from 10 s (18 atoms, 100 k-points, cell with vacuum) to 92 s (36 atoms, 60 k-points, cell with vacuum) on 16 vCPUs (Intel Xeon), summing to 8.3 min.", "Our DFT code, r²SCAN single point, 3 runs (6 atoms): from 47 s (1,500 k-points) to 87 s (1,680 k-points) on 4 vCPUs (Intel Xeon), summing to 3.1 min.", "Together these used 5.0 vCPU-hours.", "These runs were for 7 cuts of its faces together."]}}